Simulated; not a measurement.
{"formula": "TiFe3Ni12", "space_group": "P4/mmm", "property": "plasma frequency and Fermi velocity", "method": {"name": "r²SCAN", "program": "The DFT code and BoltzTraP2 26.3.1", "known_error": "In our tests on 28 metals, its plasma frequencies missed the measured ones by 13% in the median and were mostly too high, most of all in the magnets Fe and FeSn, at 1.7 and 2.6 times the measured."}, "notes": ["BoltzTraP2 interpolated the bands from 784 irreducible k-points. The sums over the Fermi surface are at 300 K, without spin–orbit coupling. The plasma frequency is Drude's, unscreened. All electrons are taken to have one mean free path λ, which isn't calculated. Correlations that make electrons heavier are left out.", "These are the figures of the magnetic order that is given, and can change much with that order.", "The remaining notes are on the crystal's structure and ground state.", "r²SCAN puts the magnetic metals Cr, Fe and Co too low in energy beside many of their compounds, so one that has been made can seem unstable, most of all where that element is among its competing phases.", "r²SCAN can give a metal moments that are too large, or that the real one lacks, and can choose the wrong order."], "caution": "The crystal's structure or ground state is in some doubt; see the notes after the results.", "values": {"plasma_frequency_eV": 3.71, "rms_fermi_velocity_1e5_m_per_s": 3.08, "resistivity_times_mean_free_path_1e-16_ohm_m2": 15.4, "lowest_plasma_frequency_eV": 2.66, "highest_plasma_frequency_eV": 4.14, "resistivity_times_mean_free_path_along_best_axis_1e-16_ohm_m2": 12.8, "resistivity_times_mean_free_path_along_worst_axis_1e-16_ohm_m2": 26.1, "spin_polarisation_of_current_percent": 46}, "structure": {"cell": {"a": 3.528, "c": 14.142}, "sites": [["Ti", "1a", 0, 0, 0], ["Fe", "1b", 0, 0, 0.5], ["Fe", "2g", 0, 0, 0.2531], ["Ni", "1c", 0.5, 0.5, 0], ["Ni", "1d", 0.5, 0.5, 0.5], ["Ni", "2h", 0.5, 0.5, 0.2518], ["Ni", "4i", 0, 0.5, 0.1288], ["Ni", "4i", 0, 0.5, 0.3761]], "relaxed_in": "r²SCAN", "starting_structure": "a calculated one from the Alexandria database"}, "ground_state": {"method": "r²SCAN", "program": "dft", "energy_above_hull_meV_per_atom": 17, "magnetic_order": "ferromagnetic", "kind_of_order_is_decided_in_this_method": false}, "notes_on_the_results": {"notes": ["The plasma frequency is 4.14 eV in the ab plane and 2.66 along c, with a root mean square of 3.71.", "The resistivity times λ is 12.8 × 10⁻¹⁶ Ω m² in the ab plane and 26.1 along c, with a harmonic mean of 15.4.", "The mean plasma frequency is 3.17 eV for the majority spin and 1.93 eV for the minority spin, which add in squares. In these sums the two spins have 0.12 and 0.49 states per eV and atom, with root-mean-square velocities of 6.00 and 1.78 × 10⁵ m/s. With one relaxation time, the current's spin polarisation is 46%, in favour of the majority spin.", "The remaining notes are on the crystal's structure and ground state.", "The magnetic order is undecided, since the lowest states are too close to rank with confidence."]}, "run_times": {"this_property": ["r²SCAN single point with band energies, 14 runs (16 atoms, 1,352 k-points, spin-polarised): from 55 s (bands at 154 k-points) to 2.1 min (bands at 160 k-points) on 16 vCPUs (Intel Xeon), summing to 20 min.", "BoltzTraP2, band interpolation and Boltzmann transport, 4 runs (16 atoms): from 16 s (29 bands, 308 irreducible k-points) to 25 s (29 bands, 784 irreducible k-points) on 4 vCPUs (Intel Xeon), summing to 82 s.", "Together these used 5.3 vCPU-hours."]}}